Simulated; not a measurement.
{"formula": "La4As2O3S6", "space_group": "Iba2", "property": "electric field gradients and quadrupole couplings", "method": {"name": "r²SCAN", "program": "dft", "known_error": "In our tests on 74 crystals, 83 quadrupole couplings of various elements lay typically 10% from the measured ones, and within 25% four times in five, though small ones can be far off."}, "notes": ["The gradients are for atoms at rest. Vzz is the tensor's principal value of largest size. A coupling is the size of eQVzz/h, for the isotope's tabulated quadrupole moment Q (Stone, IAEA, INDC(NDS)-0833, 2021). A site's number counts its element's sites in the structure's order.", "The remaining notes are on the crystal's structure and ground state.", "The gap in r²SCAN is typically 20 to 30% too narrow, by our tests."], "caution": "Some of these results are doubtful; see the notes after them.", "values": {"sites": {"La1": {"Vzz_1e21_V_per_m2": 4.71, "asymmetry": 0.54, "isotope": "139La", "quadrupole_coupling_size_MHz": 23.4, "highest_NQR_line_MHz": 4.87}, "La2": {"Vzz_1e21_V_per_m2": -18.7, "asymmetry": 0.54, "isotope": "139La", "quadrupole_coupling_size_MHz": 93.1, "highest_NQR_line_MHz": 19.3}, "As": {"Vzz_1e21_V_per_m2": -18.5, "asymmetry": 0.36, "Vzz_axis": "at 47° to its shortest bond (to S)", "isotope": "75As", "quadrupole_coupling_size_MHz": 139, "highest_NQR_line_MHz": 71.1}, "O1": {"Vzz_1e21_V_per_m2": 0.57, "asymmetry": 0.97, "isotope": "17O", "quadrupole_coupling_size_MHz": 0.355, "highest_NQR_line_MHz": 0.094}, "O2": {"Vzz_1e21_V_per_m2": 0.7, "asymmetry": 0.94, "isotope": "17O", "quadrupole_coupling_size_MHz": 0.433, "highest_NQR_line_MHz": 0.116}, "S1": {"Vzz_1e21_V_per_m2": 13.3, "asymmetry": 0.12, "isotope": "33S", "quadrupole_coupling_size_MHz": 22.3, "highest_NQR_line_MHz": 11.2}, "S2": {"Vzz_1e21_V_per_m2": 16.1, "asymmetry": 0.09, "isotope": "33S", "quadrupole_coupling_size_MHz": 27.1, "highest_NQR_line_MHz": 13.6}, "S3": {"Vzz_1e21_V_per_m2": 14.2, "asymmetry": 0.11, "isotope": "33S", "quadrupole_coupling_size_MHz": 23.9, "highest_NQR_line_MHz": 12.0}}}, "structure": {"cell": {"a": 12.142, "b": 19.193, "c": 5.887}, "sites": [["La", "8c", 0.101, 0.0745, 0.0004], ["La", "8c", 0.1082, 0.2212, 0.5], ["As", "8c", 0.1259, 0.3939, 0.1117], ["O", "4a", 0, 0, 0.2569], ["O", "8c", 0.0004, 0.1559, 0.7553], ["S", "8c", 0.1325, 0.2784, 0.0021], ["S", "8c", 0.1605, 0.3757, 0.48], ["S", "8c", 0.202, 0.0758, 0.4996]], "relaxed_in": "r²SCAN", "starting_structure": "a calculated one from the Materials Project"}, "ground_state": {"method": "r²SCAN", "program": "dft", "energy_above_hull_meV_per_atom": 0, "magnetic_order": "none"}, "notes_on_the_results": {"notes": ["By Löwdin's projections, As's p orbital along the axis of Vzz holds 1.11 electrons, and the two across it 0.79 each on average. These counts move charge from anions to cations, so they compare only between sites with like neighbours, and to about 0.03 electron. In our tests such counts followed large changes of a gradient, but not always those of about 10%.", "Where the asymmetry is near 1, Vzz's sign and axis say little."]}, "run_times": {"this_property": ["r²SCAN single point with electric field gradients (30 atoms, 81 k-points): 29 s on 16 vCPUs (AMD EPYC).", "r²SCAN single point (30 atoms, 81 k-points): 48 s on 16 vCPUs (AMD EPYC).", "Together these used 21 vCPU-minutes."]}}